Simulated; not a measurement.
{"formula": "K2CuSi4O10", "space_group": "P2_1/m", "property": "magnetic ordering temperature, exchange couplings and magnons", "method": {"name": "r²SCAN+U (U = 3 eV on Cu) fit to collinear orders' energies, with a classical Monte Carlo", "program": "The DFT code and UppASD 6.0.2", "known_error": "Our tests had too few crystals with such spins to give its error."}, "notes": ["These values belong to the calculated collinear order, which may well not be the real one, and another order would have others.", "The couplings are from the energies of collinear orders, with the relaxed crystal held. 15 runs were made, in cells of up to 136 atoms. The k-meshes have 6 to 12 points.", "Without a U, this fit gave KCuF₃ five times its measured temperature, so with spins on Cu its temperatures may be far too high.", "The model leaves out anisotropy, which can hold a collinear order against a small gain.", "The Curie–Weiss temperature is much rougher than an ordering temperature, and can have the wrong sign where couplings compete.", "A coupling's neighbours are the number of such pairs that an atom of its first site has, on average.", "With the same couplings, quantum spins S would have mean-field and Curie–Weiss temperatures (S + 1)/S times as large as these classical ones.", "With a U the couplings and magnons may still be too strong. Classical spins order too low, which can hide that in the temperature.", "The remaining notes are on the crystal's structure and ground state.", "In our tests on ten oxides and oxychlorides of divalent Cu, the gap in r²SCAN with a U missed measured ones by 0.4 eV on average, and was from 1.0 too narrow to 0.4 too wide.", "r²SCAN+U can choose the wrong magnetic order, or give one to a crystal that really has none."], "caution": "Some of these results are doubtful; see the notes after them.", "values": {"neel_temperature_K": null, "mean_field_temperature_K": null, "curie_weiss_temperature_K": -1.1, "model_keeps_the_order": false, "magnon_bandwidth_meV": null, "mean_spins_with_what_they_induce_μB": {"Cu": 1.0}, "chief_couplings": [{"pair": "Cu–Cu", "distance_Å": 4.05, "neighbours": 1, "spins": "opposed", "J_meV": -0.07}, {"pair": "Cu–Cu", "distance_Å": 4.19, "neighbours": 1, "spins": "opposed", "J_meV": -0.03}, {"pair": "Cu–Cu", "distance_Å": 6.48, "neighbours": 2, "spins": "opposed", "J_meV": 0.02}, {"pair": "Cu–Cu", "distance_Å": 7.82, "neighbours": 1, "spins": "opposed", "J_meV": -0.22}]}, "structure": {"cell": {"a": 11.054, "b": 8.245, "c": 11.303, "beta": 111}, "sites": [["K", "2e", 0.0227, 0.25, 0.4563], ["K", "2e", 0.4177, 0.25, 0.4131], ["K", "2e", 0.536, 0.25, 0.0294], ["K", "2e", 0.9435, 0.25, 0.0577], ["Cu", "4f", 0.211, 0.5041, 0.7868], ["Si", "4f", 0.0967, 0.5559, 0.2616], ["Si", "4f", 0.2475, 0.0589, 0.0877], ["Si", "4f", 0.2728, 0.558, 0.5357], ["Si", "4f", 0.4865, 0.0655, 0.7507], ["O", "2e", 0.2067, 0.25, 0.0635], ["O", "2e", 0.5439, 0.25, 0.768], ["O", "2e", 0.6905, 0.25, 0.4621], ["O", "2e", 0.9211, 0.25, 0.7264], ["O", "4f", 0.0295, 0.5426, 0.7506], ["O", "4f", 0.1407, 0.5227, 0.14], ["O", "4f", 0.1752, 0.515, 0.605], ["O", "4f", 0.2188, 0.0036, 0.3882], ["O", "4f", 0.2504, 0.5346, 0.9671], ["O", "4f", 0.3882, 0.0562, 0.205], ["O", "4f", 0.3946, 0.031, 0.8276], ["O", "4f", 0.4144, 0.033, 0.5977]], "relaxed_in": "r²SCAN+U (U = 3 eV on Cu)", "starting_structure": "a measured one from the Crystallography Open Database"}, "ground_state": {"method": "r²SCAN+U", "program": "dft", "energy_above_hull_meV_per_atom": 0, "magnetic_order": "antiferromagnetic", "kind_of_order_is_decided_in_this_method": false}, "notes_on_the_results": {"notes": ["They are fitted to E = −Σ J e·e over pairs of unit vectors, so a positive J favours parallel spins. There are 7 couplings, out to 7.8 Å, which take in those of longer bonds. Of the couplings, 2 are too small to tell from none, and taken as none. The fit misses the energies by 0.00 meV per spin, where those energies span 0.35 meV per spin.", "All of one atom's couplings add up to: Cu +0.28 meV. In such a sum each counts as positive where it favours this order. In the model, parallel spins lie 0.28 meV per spin above this order, with the structure held.", "Cooled in UppASD, the model ends in another collinear order, 0.04 meV per spin below this order. That gain is 23.1% of the cooled state's energy. In that state the Cu–Cu pairs at 6.48 Å that are opposed in this order have a mean cosine of +1.00.", "In a classical Monte Carlo (UppASD) the cooled state orders at 0.59 K, against 1.4 K in mean field. Since that state isn't the collinear order that was calculated, neither of its temperatures is given as a value.", "The remaining notes are on the crystal's structure and ground state.", "The magnetic order is undecided, since the lowest states are too close to rank with confidence.", "The gap depends on the order: in r²SCAN+U and on the same k-points, another state, with a net moment of 0.5 μB per formula unit, has a gap that is 0.11 eV narrower."]}, "run_times": {"this_property": ["r²SCAN+U single point, 15 runs (spin-polarised): from 29 s (68 atoms, 12 k-points) to 81 s (136 atoms, 8 k-points) on 16 vCPUs (AMD EPYC), summing to 12 min.", "UppASD, classical Heisenberg Monte Carlo temperature scan with the model's ground state (4 spins and 10 couplings per cell, supercells of some thousands of spins): 30 s on 16 vCPUs (AMD EPYC).", "Together these used 3.5 vCPU-hours."]}}